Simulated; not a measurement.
{"formula": "KTl2MoF6", "space_group": "Fm-3m", "property": "band gap and magnetic moments under pressure", "method": {"name": "r²SCAN+U (U = 2.7 eV on Mo), from cells of slightly less and more volume with the shape and atoms relaxed, at 0 K", "program": "dft", "known_error": "In our tests of r²SCAN on nine mostly stiff crystals without moments, the gap's dE/d ln V was on average 1.0 eV from the measured one and its dE/dP 7 meV per GPa, though a soft crystal's error per GPa can be many times that, and those tests say nothing of a magnet's slopes."}, "notes": ["The slopes leave out spin–orbit coupling, which can change them.", "The remaining notes are on the crystal's structure and ground state.", "The gap in r²SCAN+U may be too narrow, but a U on Mo or W can also open a gap in a crystal that is really a metal.", "r²SCAN+U can choose the wrong magnetic order, or give one to a crystal that really has none."], "caution": "Some of these results are doubtful; see the notes after them.", "values": {"gap_slope_with_pressure_meV_per_GPa": 9.3, "gap_slope_with_log_volume_eV": -0.4, "least_direct_gap_slope_with_log_volume_eV": -0.4, "log_moment_slope_with_log_volume": 0.01, "hydrostatic_bulk_modulus_GPa": 43.1}, "structure": {"cell": {"a": 9.056}, "sites": [["K", "4a", 0, 0, 0], ["Tl", "8c", 0.25, 0.25, 0.25], ["Mo", "4b", 0.5, 0.5, 0.5], ["F", "24e", 0.2731, 0, 0]], "relaxed_in": "r²SCAN+U (U = 2.7 eV on Mo)", "starting_structure": "a measured one from the Crystallography Open Database"}, "ground_state": {"method": "r²SCAN+U", "program": "dft", "energy_above_hull_meV_per_atom": 14, "band_gap_eV": 2.39, "band_gap_with_spin_orbit_eV": 2.09, "magnetic_order": "ferromagnetic", "kind_of_order_is_decided_in_this_method": false}, "notes_on_the_results": {"notes": ["With 2% less and more volume (steps of 0.02 in ln V), and the shape and atoms relaxed, in the same magnetic order, the pressure changes by +0.91 and −0.81 GPa, which is a bulk modulus of 43.1 GPa.", "The r²SCAN+U gap changes by +7 meV when squeezed and by −10 meV when stretched, so dE/d ln V is −0.40 eV and dE/dP is 9.3 meV per GPa.", "The gap stays direct, so the least direct gap has nearly the same slope.", "The integral of the spin density's size, which is 0.31 μB per atom, changes by −0.03% when squeezed and by +0.02% when stretched, so d ln m/d ln V is 0.01. The net moment doesn't change.", "A small strain leads to a lower energy, so the structure may be unstable, and these results are for it with its symmetry kept.", "A slope of under 1 eV in the volume is within the method's error, so even its sign is unsure.", "The remaining notes are on the crystal's structure and ground state.", "The magnetic order is undecided, since the lowest states are too close to rank with confidence."]}, "run_times": {"this_property": ["r²SCAN+U relaxation in a fixed cell, 3 runs (10 atoms, 6×6×6 k-mesh, spin-polarised): from 8 s (1 step) to 11 s (3 steps) on 16 vCPUs (AMD EPYC), summing to 29 s.", "r²SCAN+U single point with band energies, 3 runs (10 atoms, 6×6×6 k-mesh, bands at 22 k-points, spin-polarised): 10 to 16 s each on 4 vCPUs (AMD EPYC), summing to 41 s.", "Together these used 10 vCPU-minutes."]}}